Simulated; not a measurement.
{"series": "Responses to fields and strains: Al0.75Sc0.25N with 2 X on cation sites and 2 Si on cation sites, in a cell of 48 formula units, stress-free", "what_changes": "the element X", "about": "These values are gathered from the members' own records, and the series may have further members that aren't given here. A pair of members is compared in the methods that have both. The methods disagree on it if two put it in opposite orders, each by more than any stated margin, and it's otherwise too close to tell if one is within that margin. Signs are counted likewise. A percentage is null where the mean size is within the margin. Agreement between methods doesn't show that they're right.", "quantities": [{"quantity": "the wurtzite phase's static permittivity along c", "methods_and_checks": ["DFT, for one domain at 0 K, from structures that the learned potential PET-MAD proposed. Each functional has its own relaxations. Against measurements, the static permittivity of stress-free cells in r²SCAN+rVV10 had errors of −35 to +15% (9 values) in AlN and its alloys."], "members": [{"member": "Mg", "r²SCAN+rVV10": 12.17, "r²SCAN": 12.18, "PBEsol": 13.01, "LDA": 12.79, "HSE06": 12.05}, {"member": "Ca", "r²SCAN+rVV10": 12.41, "r²SCAN": 12.44, "PBEsol": 13.26, "LDA": 13.03, "HSE06": 12.29}, {"member": "Zn", "r²SCAN+rVV10": 12.22, "r²SCAN": 12.24, "PBEsol": 13.07, "LDA": 12.83, "HSE06": 12.1}], "agreement": {"margin": 0.05, "all methods": {"on_each_member's_sign": {"agree": 3, "disagree": 0}, "on_each_pair's_order": {"agree": 2, "disagree": 0, "too_close_to_tell": 1}}, "r²SCAN against r²SCAN+rVV10": {"on_each_member's_sign": {"agree": 3, "disagree": 0}, "on_each_pair's_order": {"agree": 2, "disagree": 0, "too_close_to_tell": 1}, "mean_difference": 0.02, "mean_absolute_difference_as_percent_of_the_mean_size": 0.2, "mean_absolute_difference_in_changes_between_members_as_percent_of_their_mean_size": 8.3}, "PBEsol against r²SCAN+rVV10": {"on_each_member's_sign": {"agree": 3, "disagree": 0}, "on_each_pair's_order": {"agree": 2, "disagree": 0, "too_close_to_tell": 1}, "mean_difference": 0.847, "mean_absolute_difference_as_percent_of_the_mean_size": 6.9, "mean_absolute_difference_in_changes_between_members_as_percent_of_their_mean_size": 4.2}, "LDA against r²SCAN+rVV10": {"on_each_member's_sign": {"agree": 3, "disagree": 0}, "on_each_pair's_order": {"agree": 2, "disagree": 0, "too_close_to_tell": 1}, "mean_difference": 0.617, "mean_absolute_difference_as_percent_of_the_mean_size": 5.0, "mean_absolute_difference_in_changes_between_members_as_percent_of_their_mean_size": 4.2}, "HSE06 against r²SCAN+rVV10": {"on_each_member's_sign": {"agree": 3, "disagree": 0}, "on_each_pair's_order": {"agree": 2, "disagree": 0, "too_close_to_tell": 1}, "mean_difference": -0.12, "mean_absolute_difference_as_percent_of_the_mean_size": 1.0, "mean_absolute_difference_in_changes_between_members_as_percent_of_their_mean_size": 0.0}}}, {"quantity": "the wurtzite phase's e33, in C/m²", "methods_and_checks": ["DFT, for one domain at 0 K, from structures that the learned potential PET-MAD proposed. Each functional has its own relaxations. Against measurements, the constants e of stress-free cells in r²SCAN+rVV10 had errors of −13 to +24% (14 values) in AlN and its alloys."], "members": [{"member": "Mg", "r²SCAN+rVV10": 2.26, "r²SCAN": 2.18, "PBEsol": 2.37, "LDA": 2.5, "HSE06": 2.26}, {"member": "Ca", "r²SCAN+rVV10": 2.18, "r²SCAN": 2.11, "PBEsol": 2.3, "LDA": 2.41, "HSE06": 2.18}, {"member": "Zn", "r²SCAN+rVV10": 2.2, "r²SCAN": 2.12, "PBEsol": 2.31, "LDA": 2.44, "HSE06": 2.21}], "agreement": {"margin": 0.015, "all methods": {"on_each_member's_sign": {"agree": 3, "disagree": 0}, "on_each_pair's_order": {"agree": 2, "disagree": 0, "too_close_to_tell": 1}}, "r²SCAN against r²SCAN+rVV10": {"on_each_member's_sign": {"agree": 3, "disagree": 0}, "on_each_pair's_order": {"agree": 2, "disagree": 0, "too_close_to_tell": 1}, "mean_difference": -0.0767, "mean_absolute_difference_as_percent_of_the_mean_size": 3.5, "mean_absolute_difference_in_changes_between_members_as_percent_of_their_mean_size": 12.5}, "PBEsol against r²SCAN+rVV10": {"on_each_member's_sign": {"agree": 3, "disagree": 0}, "on_each_pair's_order": {"agree": 2, "disagree": 0, "too_close_to_tell": 1}, "mean_difference": 0.113, "mean_absolute_difference_as_percent_of_the_mean_size": 5.1, "mean_absolute_difference_in_changes_between_members_as_percent_of_their_mean_size": 12.5}, "LDA against r²SCAN+rVV10": {"on_each_member's_sign": {"agree": 3, "disagree": 0}, "on_each_pair's_order": {"agree": 3, "disagree": 0}, "mean_difference": 0.237, "mean_absolute_difference_as_percent_of_the_mean_size": 10.7, "mean_absolute_difference_in_changes_between_members_as_percent_of_their_mean_size": 12.5}, "HSE06 against r²SCAN+rVV10": {"on_each_member's_sign": {"agree": 3, "disagree": 0}, "on_each_pair's_order": {"agree": 3, "disagree": 0}, "mean_difference": 0.00333, "mean_absolute_difference_as_percent_of_the_mean_size": 0.2, "mean_absolute_difference_in_changes_between_members_as_percent_of_their_mean_size": 12.5}}}, {"quantity": "the wurtzite phase's d33 with its plane clamped, in pm/V", "methods_and_checks": ["DFT, for one domain at 0 K, from structures that the learned potential PET-MAD proposed. Each functional has its own relaxations. Against measurements, the constants d of stress-free cells in r²SCAN+rVV10 had errors of −22 to +28% (9 values) in AlN and its alloys."], "members": [{"member": "Mg", "r²SCAN+rVV10": 9.26, "r²SCAN": 8.86, "PBEsol": 10.78, "LDA": 11.09, "HSE06": 9.36}, {"member": "Ca", "r²SCAN+rVV10": 8.87, "r²SCAN": 8.56, "PBEsol": 10.37, "LDA": 10.57, "HSE06": 8.97}, {"member": "Zn", "r²SCAN+rVV10": 8.78, "r²SCAN": 8.39, "PBEsol": 10.18, "LDA": 10.46, "HSE06": 8.87}], "agreement": {"margin": 0.05, "all methods": {"on_each_member's_sign": {"agree": 3, "disagree": 0}, "on_each_pair's_order": {"agree": 3, "disagree": 0}}, "r²SCAN against r²SCAN+rVV10": {"on_each_member's_sign": {"agree": 3, "disagree": 0}, "on_each_pair's_order": {"agree": 3, "disagree": 0}, "mean_difference": -0.367, "mean_absolute_difference_as_percent_of_the_mean_size": 4.1, "mean_absolute_difference_in_changes_between_members_as_percent_of_their_mean_size": 18.8}, "PBEsol against r²SCAN+rVV10": {"on_each_member's_sign": {"agree": 3, "disagree": 0}, "on_each_pair's_order": {"agree": 3, "disagree": 0}, "mean_difference": 1.47, "mean_absolute_difference_as_percent_of_the_mean_size": 16.4, "mean_absolute_difference_in_changes_between_members_as_percent_of_their_mean_size": 25.0}, "LDA against r²SCAN+rVV10": {"on_each_member's_sign": {"agree": 3, "disagree": 0}, "on_each_pair's_order": {"agree": 3, "disagree": 0}, "mean_difference": 1.74, "mean_absolute_difference_as_percent_of_the_mean_size": 19.4, "mean_absolute_difference_in_changes_between_members_as_percent_of_their_mean_size": 31.2}, "HSE06 against r²SCAN+rVV10": {"on_each_member's_sign": {"agree": 3, "disagree": 0}, "on_each_pair's_order": {"agree": 3, "disagree": 0}, "mean_difference": 0.0967, "mean_absolute_difference_as_percent_of_the_mean_size": 1.1, "mean_absolute_difference_in_changes_between_members_as_percent_of_their_mean_size": 2.1}}}, {"quantity": "the wurtzite phase's thickness coupling kt², in %", "methods_and_checks": ["DFT, for one domain at 0 K, from structures that the learned potential PET-MAD proposed. Each functional has its own relaxations. Against measurements, the coupling of stress-free cells in r²SCAN+rVV10 had errors of −4 to +94% (7 values) in AlN and its alloys."], "members": [{"member": "Mg", "r²SCAN+rVV10": 16.2, "r²SCAN": 15.2, "PBEsol": 18.2, "LDA": 19.7, "HSE06": 16.6}, {"member": "Ca", "r²SCAN+rVV10": 14.9, "r²SCAN": 14.1, "PBEsol": 16.9, "LDA": 18.1, "HSE06": 15.3}, {"member": "Zn", "r²SCAN+rVV10": 15.1, "r²SCAN": 14.1, "PBEsol": 16.9, "LDA": 18.3, "HSE06": 15.4}], "agreement": {"margin": 0.15, "all methods": {"on_each_member's_sign": {"agree": 3, "disagree": 0}, "on_each_pair's_order": {"agree": 2, "disagree": 0, "too_close_to_tell": 1}}, "r²SCAN against r²SCAN+rVV10": {"on_each_member's_sign": {"agree": 3, "disagree": 0}, "on_each_pair's_order": {"agree": 2, "disagree": 0, "too_close_to_tell": 1}, "mean_difference": -0.933, "mean_absolute_difference_as_percent_of_the_mean_size": 6.1, "mean_absolute_difference_in_changes_between_members_as_percent_of_their_mean_size": 15.4}, "PBEsol against r²SCAN+rVV10": {"on_each_member's_sign": {"agree": 3, "disagree": 0}, "on_each_pair's_order": {"agree": 2, "disagree": 0, "too_close_to_tell": 1}, "mean_difference": 1.93, "mean_absolute_difference_as_percent_of_the_mean_size": 12.6, "mean_absolute_difference_in_changes_between_members_as_percent_of_their_mean_size": 15.4}, "LDA against r²SCAN+rVV10": {"on_each_member's_sign": {"agree": 3, "disagree": 0}, "on_each_pair's_order": {"agree": 3, "disagree": 0}, "mean_difference": 3.3, "mean_absolute_difference_as_percent_of_the_mean_size": 21.4, "mean_absolute_difference_in_changes_between_members_as_percent_of_their_mean_size": 23.1}, "HSE06 against r²SCAN+rVV10": {"on_each_member's_sign": {"agree": 3, "disagree": 0}, "on_each_pair's_order": {"agree": 2, "disagree": 0, "too_close_to_tell": 1}, "mean_difference": 0.367, "mean_absolute_difference_as_percent_of_the_mean_size": 2.4, "mean_absolute_difference_in_changes_between_members_as_percent_of_their_mean_size": 7.7}}}, {"quantity": "the wurtzite phase's C33, in GPa", "methods_and_checks": ["DFT, for one domain at 0 K, from structures that the learned potential PET-MAD proposed. Each functional has its own relaxations. Against measurements, the stiffness of stress-free cells in r²SCAN+rVV10 had errors of −16 to +14% (19 values) in AlN and its alloys."], "members": [{"member": "Mg", "r²SCAN+rVV10": 244.0, "r²SCAN": 246.0, "PBEsol": 220.0, "LDA": 225.0, "HSE06": 242.0}, {"member": "Ca", "r²SCAN+rVV10": 245.0, "r²SCAN": 246.0, "PBEsol": 221.0, "LDA": 228.0, "HSE06": 243.0}, {"member": "Zn", "r²SCAN+rVV10": 250.0, "r²SCAN": 252.0, "PBEsol": 227.0, "LDA": 233.0, "HSE06": 249.0}], "agreement": {"margin": 1.5, "all methods": {"on_each_member's_sign": {"agree": 3, "disagree": 0}, "on_each_pair's_order": {"agree": 2, "disagree": 0, "too_close_to_tell": 1}}, "r²SCAN against r²SCAN+rVV10": {"on_each_member's_sign": {"agree": 3, "disagree": 0}, "on_each_pair's_order": {"agree": 2, "disagree": 0, "too_close_to_tell": 1}, "mean_difference": 1.67, "mean_absolute_difference_as_percent_of_the_mean_size": 0.7, "mean_absolute_difference_in_changes_between_members_as_percent_of_their_mean_size": 16.7}, "PBEsol against r²SCAN+rVV10": {"on_each_member's_sign": {"agree": 3, "disagree": 0}, "on_each_pair's_order": {"agree": 2, "disagree": 0, "too_close_to_tell": 1}, "mean_difference": -23.7, "mean_absolute_difference_as_percent_of_the_mean_size": 9.6, "mean_absolute_difference_in_changes_between_members_as_percent_of_their_mean_size": 16.7}, "LDA against r²SCAN+rVV10": {"on_each_member's_sign": {"agree": 3, "disagree": 0}, "on_each_pair's_order": {"agree": 2, "disagree": 0, "too_close_to_tell": 1}, "mean_difference": -17.7, "mean_absolute_difference_as_percent_of_the_mean_size": 7.2, "mean_absolute_difference_in_changes_between_members_as_percent_of_their_mean_size": 33.3}, "HSE06 against r²SCAN+rVV10": {"on_each_member's_sign": {"agree": 3, "disagree": 0}, "on_each_pair's_order": {"agree": 2, "disagree": 0, "too_close_to_tell": 1}, "mean_difference": -1.67, "mean_absolute_difference_as_percent_of_the_mean_size": 0.7, "mean_absolute_difference_in_changes_between_members_as_percent_of_their_mean_size": 16.7}}}]}